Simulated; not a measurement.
{"series": "GaN with 6 Be on cation sites and 6 X on cation sites, in a cell of 48 formula units, stress-free", "what_changes": "the element X", "about": "These values are gathered from the members' own records, and the series may have further members that aren't given here. A pair of members is compared in the methods that have both. The methods disagree on it if two put it in opposite orders, each by more than any stated margin, and it's otherwise too close to tell if one is within that margin. Signs are counted likewise. A percentage is null where the mean size is within the margin. Agreement between methods doesn't show that they're right.", "quantities": [{"quantity": "the rock salt phase's energy over the wurtzite phase's, in meV per formula unit", "methods_and_checks": ["DFT, from structures that the learned potential PET-MAD proposed. Each semilocal functional has its own relaxations, and any other method is a single point on those of r²SCAN+rVV10. Rock salt's cations are always quasi-random. The nearest checks against measurements follow, for r²SCAN+rVV10. The dopant's share past which rock salt is lower than wurtzite, against where it first appears in films: 33% off on 4 values (mark 25%). This missed our marks. It's 49% against 35 to 40% in AlScN, 37% against 58% in ZnMgO, and 19% against 30% in AlCrN."], "members": [{"member": "Ti", "r²SCAN+rVV10": 672.6, "r²SCAN": 716.4, "PBEsol": 637.9, "LDA": 646.1, "HSE06": 720.5}, {"member": "Hf", "r²SCAN+rVV10": 617.2, "r²SCAN": 660.5, "PBEsol": 588.0, "LDA": 599.1, "HSE06": 656.5}, {"member": "Si", "r²SCAN+rVV10": 879.4, "r²SCAN": 921.0, "PBEsol": 817.2, "LDA": 834.6, "HSE06": 912.1}, {"member": "Ge", "r²SCAN+rVV10": 865.5, "r²SCAN": 907.9, "PBEsol": 818.3, "LDA": 836.5, "HSE06": 912.4}, {"member": "Sn", "r²SCAN+rVV10": 756.5, "r²SCAN": 797.1, "PBEsol": 726.6, "LDA": 743.0, "HSE06": 807.3}], "agreement": {"margin": 2.0, "all methods": {"on_each_member's_sign": {"agree": 5, "disagree": 0}, "on_each_pair's_order": {"agree": 9, "disagree": 0, "too_close_to_tell": 1}}, "r²SCAN against r²SCAN+rVV10": {"on_each_member's_sign": {"agree": 5, "disagree": 0}, "on_each_pair's_order": {"agree": 10, "disagree": 0}, "mean_difference": 42.3, "mean_absolute_difference_as_percent_of_the_mean_size": 5.6, "mean_absolute_difference_in_changes_between_members_as_percent_of_their_mean_size": 1.1}, "PBEsol against r²SCAN+rVV10": {"on_each_member's_sign": {"agree": 5, "disagree": 0}, "on_each_pair's_order": {"agree": 9, "disagree": 0, "too_close_to_tell": 1}, "mean_difference": -40.6, "mean_absolute_difference_as_percent_of_the_mean_size": 5.4, "mean_absolute_difference_in_changes_between_members_as_percent_of_their_mean_size": 11.6}, "LDA against r²SCAN+rVV10": {"on_each_member's_sign": {"agree": 5, "disagree": 0}, "on_each_pair's_order": {"agree": 9, "disagree": 0, "too_close_to_tell": 1}, "mean_difference": -26.4, "mean_absolute_difference_as_percent_of_the_mean_size": 3.5, "mean_absolute_difference_in_changes_between_members_as_percent_of_their_mean_size": 10.2}, "HSE06 against r²SCAN+rVV10": {"on_each_member's_sign": {"agree": 5, "disagree": 0}, "on_each_pair's_order": {"agree": 9, "disagree": 0, "too_close_to_tell": 1}, "mean_difference": 43.5, "mean_absolute_difference_as_percent_of_the_mean_size": 5.7, "mean_absolute_difference_in_changes_between_members_as_percent_of_their_mean_size": 6.2}}}, {"quantity": "the wurtzite phase's gap, in eV", "methods_and_checks": ["DFT, from structures that the learned potential PET-MAD proposed. Each semilocal functional has its own relaxations, and any other method is a single point on those of r²SCAN+rVV10. The gap counts a defect's level. The nearest checks against measurements follow. The HSE06 gap, against AlScN, AlBN, AlYN and ZnMgO films: 12% off on 13 values (mark 10%); the changes are 39% off; 7 of 8 go the right way. This missed our marks."], "members": [{"member": "Ti", "r²SCAN+rVV10": 1.87, "r²SCAN": 1.88, "PBEsol": 1.59, "LDA": 1.54, "HSE06": 2.71}, {"member": "Hf", "r²SCAN+rVV10": 2.37, "r²SCAN": 2.37, "PBEsol": 1.91, "LDA": 2.09, "HSE06": 3.17}, {"member": "Si", "r²SCAN+rVV10": 2.42, "r²SCAN": 2.42, "PBEsol": 1.93, "LDA": 2.14, "HSE06": 3.3}, {"member": "Ge", "r²SCAN+rVV10": 2.04, "r²SCAN": 2.04, "PBEsol": 1.57, "LDA": 1.76, "HSE06": 2.91}, {"member": "Sn", "r²SCAN+rVV10": 1.54, "r²SCAN": 1.54, "PBEsol": 1.12, "LDA": 1.25, "HSE06": 2.36}], "agreement": {"margin": 0.03, "all methods": {"on_each_member's_sign": {"agree": 5, "disagree": 0}, "on_each_pair's_order": {"agree": 8, "disagree": 0, "too_close_to_tell": 2}}, "r²SCAN against r²SCAN+rVV10": {"on_each_member's_sign": {"agree": 5, "disagree": 0}, "on_each_pair's_order": {"agree": 10, "disagree": 0}, "mean_difference": 0.002, "mean_absolute_difference_as_percent_of_the_mean_size": 0.1, "mean_absolute_difference_in_changes_between_members_as_percent_of_their_mean_size": 0.9}, "PBEsol against r²SCAN+rVV10": {"on_each_member's_sign": {"agree": 5, "disagree": 0}, "on_each_pair's_order": {"agree": 8, "disagree": 0, "too_close_to_tell": 2}, "mean_difference": -0.424, "mean_absolute_difference_as_percent_of_the_mean_size": 20.7, "mean_absolute_difference_in_changes_between_members_as_percent_of_their_mean_size": 20.8}, "LDA against r²SCAN+rVV10": {"on_each_member's_sign": {"agree": 5, "disagree": 0}, "on_each_pair's_order": {"agree": 10, "disagree": 0}, "mean_difference": -0.292, "mean_absolute_difference_as_percent_of_the_mean_size": 14.3, "mean_absolute_difference_in_changes_between_members_as_percent_of_their_mean_size": 4.9}, "HSE06 against r²SCAN+rVV10": {"on_each_member's_sign": {"agree": 5, "disagree": 0}, "on_each_pair's_order": {"agree": 10, "disagree": 0}, "mean_difference": 0.842, "mean_absolute_difference_as_percent_of_the_mean_size": 41.1, "mean_absolute_difference_in_changes_between_members_as_percent_of_their_mean_size": 9.3}}}, {"quantity": "the barrier to uniform reversal by the layered hexagonal structure, in meV per formula unit", "methods_and_checks": ["DFT, from structures that the learned potential PET-MAD proposed. Each semilocal functional has its own relaxations, and any other method is a single point on those of r²SCAN+rVV10. A barrier is its top over the starting state, so it leaves out the larger climb from any lower structure on the way. Barriers have no measured values. The nearest checks against measurements follow, for r²SCAN+rVV10. The steepest slope of a uniform reversal's energy against its polarisation, in stress-free cells, against alloy films' coercive fields: 4.0 times as large on 9 values (mark 50%). This missed our marks. In clamped AlScN it's 6 times. Films switch by nuclei and moving walls. That slope's relative changes, against those of coercive fields: the changes are 39% off; 12 of 14 go the right way. This met our marks."], "members": [{"member": "Ti", "r²SCAN+rVV10": 338.3, "r²SCAN": 343.0, "PBEsol": 317.5, "LDA": 328.1, "HSE06": 339.3}, {"member": "Hf", "r²SCAN+rVV10": 327.5, "r²SCAN": 329.9, "PBEsol": 309.2, "LDA": 321.8, "HSE06": 324.1}, {"member": "Si", "r²SCAN+rVV10": 468.8, "r²SCAN": 471.5, "PBEsol": 440.7, "LDA": 457.1, "HSE06": 465.8}, {"member": "Ge", "r²SCAN+rVV10": 458.9, "r²SCAN": 460.8, "PBEsol": 435.3, "LDA": 452.3, "HSE06": 456.1}, {"member": "Sn", "r²SCAN+rVV10": 412.3, "r²SCAN": 413.1, "PBEsol": 396.0, "LDA": 412.2, "HSE06": 409.9}], "agreement": {"margin": 2.0, "all methods": {"on_each_member's_sign": {"agree": 5, "disagree": 0}, "on_each_pair's_order": {"agree": 10, "disagree": 0}}, "r²SCAN against r²SCAN+rVV10": {"on_each_member's_sign": {"agree": 5, "disagree": 0}, "on_each_pair's_order": {"agree": 10, "disagree": 0}, "mean_difference": 2.5, "mean_absolute_difference_as_percent_of_the_mean_size": 0.6, "mean_absolute_difference_in_changes_between_members_as_percent_of_their_mean_size": 2.1}, "PBEsol against r²SCAN+rVV10": {"on_each_member's_sign": {"agree": 5, "disagree": 0}, "on_each_pair's_order": {"agree": 10, "disagree": 0}, "mean_difference": -21.4, "mean_absolute_difference_as_percent_of_the_mean_size": 5.3, "mean_absolute_difference_in_changes_between_members_as_percent_of_their_mean_size": 7.2}, "LDA against r²SCAN+rVV10": {"on_each_member's_sign": {"agree": 5, "disagree": 0}, "on_each_pair's_order": {"agree": 10, "disagree": 0}, "mean_difference": -6.86, "mean_absolute_difference_as_percent_of_the_mean_size": 1.7, "mean_absolute_difference_in_changes_between_members_as_percent_of_their_mean_size": 6.9}, "HSE06 against r²SCAN+rVV10": {"on_each_member's_sign": {"agree": 5, "disagree": 0}, "on_each_pair's_order": {"agree": 10, "disagree": 0}, "mean_difference": -2.12, "mean_absolute_difference_as_percent_of_the_mean_size": 0.6, "mean_absolute_difference_in_changes_between_members_as_percent_of_their_mean_size": 2.3}}}, {"quantity": "the barrier on the lowest free path found, in meV per formula unit", "methods_and_checks": ["DFT, from structures that the learned potential PET-MAD proposed. Each semilocal functional has its own relaxations, and any other method is a single point on those of r²SCAN+rVV10. A barrier is its top over the starting state, so it leaves out the larger climb from any lower structure on the way. On a free path the rows of atoms needn't reverse in step, so its barrier depends on the cell's size. The main method is r²SCAN+rVV10. The other methods have only the saddle that is highest in the main one. Barriers have no measured values. The nearest checks against measurements follow, for r²SCAN+rVV10. The steepest slope of a uniform reversal's energy against its polarisation, in stress-free cells, against alloy films' coercive fields: 4.0 times as large on 9 values (mark 50%). This missed our marks. In clamped AlScN it's 6 times. Films switch by nuclei and moving walls. That slope's relative changes, against those of coercive fields: the changes are 39% off; 12 of 14 go the right way. This met our marks."]}, {"quantity": "the polarisation that reverses by the layered hexagonal structure, in μC/cm²", "methods_and_checks": ["DFT, from structures that the learned potential PET-MAD proposed. Each semilocal functional has its own relaxations, and any other method is a single point on those of r²SCAN+rVV10. The nearest checks against measurements follow, for r²SCAN+rVV10. The polarisation, against the remanent one of AlScN, AlBN, AlYN, AlGdN, GaScN and ZnMgO films: 7% off on 15 values (mark 10%); the changes are 37% off; 6 of 6 go the right way. This met our marks."], "members": [{"member": "Ti", "r²SCAN+rVV10": 134.0, "r²SCAN": 133.6, "PBEsol": 133.9, "LDA": 136.4}, {"member": "Hf", "r²SCAN+rVV10": 127.1, "r²SCAN": 126.7, "PBEsol": 126.9, "LDA": 129.2}, {"member": "Si", "r²SCAN+rVV10": 140.0, "r²SCAN": 139.3, "PBEsol": 139.7, "LDA": 142.5}, {"member": "Ge", "r²SCAN+rVV10": 138.2, "r²SCAN": 137.5, "PBEsol": 137.8, "LDA": 140.6}, {"member": "Sn", "r²SCAN+rVV10": 133.4, "r²SCAN": 132.7, "PBEsol": 133.2, "LDA": 135.9}], "agreement": {"margin": 0.3, "all methods": {"on_each_member's_sign": {"agree": 5, "disagree": 0}, "on_each_pair's_order": {"agree": 10, "disagree": 0}}, "r²SCAN against r²SCAN+rVV10": {"on_each_member's_sign": {"agree": 5, "disagree": 0}, "on_each_pair's_order": {"agree": 10, "disagree": 0}, "mean_difference": -0.58, "mean_absolute_difference_as_percent_of_the_mean_size": 0.4, "mean_absolute_difference_in_changes_between_members_as_percent_of_their_mean_size": 2.9}, "PBEsol against r²SCAN+rVV10": {"on_each_member's_sign": {"agree": 5, "disagree": 0}, "on_each_pair's_order": {"agree": 10, "disagree": 0}, "mean_difference": -0.24, "mean_absolute_difference_as_percent_of_the_mean_size": 0.2, "mean_absolute_difference_in_changes_between_members_as_percent_of_their_mean_size": 2.3}, "LDA against r²SCAN+rVV10": {"on_each_member's_sign": {"agree": 5, "disagree": 0}, "on_each_pair's_order": {"agree": 10, "disagree": 0}, "mean_difference": 2.38, "mean_absolute_difference_as_percent_of_the_mean_size": 1.8, "mean_absolute_difference_in_changes_between_members_as_percent_of_their_mean_size": 2.9}}}]}